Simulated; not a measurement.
{"formula": "Ca6RhAu2", "space_group": "P-62m", "property": "relaxed structure and formation energy", "method": {"name": "r²SCAN", "program": "dft", "known_error": "On alloys and other crystals with few anions or none in our tests, it missed measured formation enthalpies by 0.05 eV per atom and volumes by 1.5% on average. Its competing phases and elements may have used any of our builds. Put on one zero, their energies agreed within 0.13 meV per atom in nine of ten, but about one magnetic run in fifty ended in another state."}, "notes": ["A learned potential took the relaxation's first steps, and DFT finished it. No distortion of lower symmetry was looked for, except any that an order of spins or orbitals brings, so the crystal may be unstable against one.", "The values with spin–orbit coupling rest on a further run, with no atom moved. All the others leave it out.", "The hull is built from a list of measured and predicted phases of these elements, in the same method. Most of those were relaxed by a learned potential and then loosely by DFT, which in a few left the potential's cell as it was.", "In our tests the cohesive energies of 22 transition metals missed by 0.4 eV per atom on average, and a compound carries its elements' errors in proportion.", "The states at the Fermi level are averaged over about 0.1 eV.", "A label such as Ca1 counts that element's sites, in the structure's order.", "The formation energy is relative to fcc Ca, fcc Rh and fcc Au.", "Our list of phases has no other structure of this formula, so none was compared."], "values": {"formation_energy_eV_per_atom": -0.565, "energy_above_hull_meV_per_atom": 0, "cohesive_energy_eV_per_atom": 3.32, "band_gap_eV": 0.0, "states_at_fermi_level_per_eV_per_atom": 0.39, "unenhanced_sommerfeld_coefficient_mJ_per_K2_per_mol_of_atoms": 0.92, "density_g_per_cm3": 5.01, "volume_Å3_per_atom": 27.16, "magnetic_order": "none", "formation_energy_with_spin_orbit_eV_per_atom": -0.572, "band_gap_with_spin_orbit_eV": 0.0, "states_at_fermi_level_with_spin_orbit_per_eV_per_atom": 0.37, "dimensions_of_bonding": 3, "is_polar": false, "nearest_neighbours_Å": {"Ca–Rh": 2.95, "Ca–Au": 3.09}, "neighbours": {"Ca1": "1 Rh at 3.27 Å, 4 Au at 3.27 Å and 6 Ca (2 at 3.54 and 4 at 3.59 Å)", "Ca2": "2 Rh at 2.95 Å, 2 Au at 3.09 Å and 8 Ca (2 at 3.45, 2 at 3.54 and 4 at 3.59 Å)", "Rh": "9 Ca (6 at 2.95 and 3 at 3.27 Å) [tricapped trigonal prism]", "Au": "9 Ca (3 at 3.09 and 6 at 3.27 Å)"}, "lowest_mixture_of_other_formulas": [{"formula": "Ca4RhAu", "space_group": "C2/c", "share_of_atoms": 0.667, "formation_energy_eV_per_atom": -0.52, "structure_is_from": "Alexandria"}, {"formula": "Ca5Au3", "space_group": "I4/mcm", "share_of_atoms": 0.178, "formation_energy_eV_per_atom": -0.71, "structure_is_from": "the Materials Project"}, {"formula": "Ca5Au2", "space_group": "C2/c", "share_of_atoms": 0.156, "formation_energy_eV_per_atom": -0.573, "structure_is_from": "the Materials Project"}], "energy_above_that_mixture_meV_per_atom": -3}, "structure": {"cell": {"a": 8.051, "c": 4.354}, "sites": [["Ca", "3f", 0.4063, 0, 0], ["Ca", "3g", 0.7529, 0, 0.5], ["Rh", "1a", 0, 0, 0], ["Au", "2d", "1/3", "2/3", 0.5]], "relaxed_in": "r²SCAN", "before_relaxation": {"source": "a guess, made by putting other elements into another crystal's structure, and relaxing or resizing it with learned potentials", "space_group": "P-62m", "cell": {"a": 8.027, "c": 4.364}, "sites": [["Ca", "3f", 0.406, 0, 0], ["Ca", "3g", 0.7529, 0, 0.5], ["Rh", "1a", 0, 0, 0], ["Au", "2d", "1/3", "2/3", 0.5]]}}, "notes_on_the_results": {"notes": ["The relaxed crystal is itself among the listed phases, one built by analogy with a form of Ca₆RhTl₂.", "No lower state came from starting with parallel spins."]}, "run_times": {"relaxation_and_ground_state": ["The learned potential PET-MAD, first guess at the structure, which DFT may not use (9 atoms): 13 s on 4 vCPUs (AMD EPYC).", "r²SCAN single point, 5 runs (9 atoms): from 13 s (200 k-points, light settings) to 25 s (200 k-points, spin-polarised, light settings) on 4 vCPUs (AMD EPYC), summing to 1.8 min.", "r²SCAN relaxation (9 atoms, 225 k-points, 4 steps): 10 s on 16 vCPUs (AMD EPYC).", "r²SCAN single point with band energies (9 atoms, 225 k-points, bands at 98 k-points): 14 s on 16 vCPUs (AMD EPYC).", "r²SCAN single point with density of states (9 atoms, 112 k-points, 896-point k-mesh for the density of states): 26 s on 4 vCPUs (AMD EPYC).", "r²SCAN+SOC single point with density of states (9 atoms, 112 k-points, 896-point k-mesh for the density of states): 25 s on 16 vCPUs (AMD EPYC).", "Together these used 23 vCPU-minutes."]}}